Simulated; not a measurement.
{"material": "Fm-3m LaSb(100) on Fm-3m Rh(111)", "family": "joints between two conductors", "design": {"substrate": "Rh", "film": "LaSb", "fit": 1}, "method": "One abrupt interface between two stoichiometric slabs in vacuum, at 0 K, with the film strained to the substrate. Indices are on the axes of each space group's standard setting. Each crystal was relaxed beforehand in r²SCAN+rVV10 in VASP. The learned potential PET-MAD ranked its faces and endings, and with D3 chose the arrangement, and but for magnetic metals and some other magnets set the film's thinning and inner displacements and each slab's far face, which DFT holds as they are. r²SCAN+rVV10 in our DFT code (PAW, 480 eV, dipole correction) relaxed up to 6 Å on each side of the interface, and the same atoms of each slab alone, for up to three pairs of endings. The values are those of the pair with the highest work of separation less the cost of its two cuts, which is the potential's less what the bare slabs gain in DFT.", "check_against_measurements": {"summary": "The works were compared with published values for 30 pairs. The 6 pairs of solid elements, whose values rest on estimated surface energies, were 0.27 J/m² off (root mean square), but the 24 of a metal on a carbide, nitride or boride, mostly measured as liquid drops and then raised by 28% (the median by which the solid metals' calculated surface energies exceed their liquids' measured surface tensions), were 1.3 J/m² too high on average, and their differences hardly beat predicting none (1.15 against 1.26 J/m²). The work functions of 41 faces, nearly all of elements, were 0.31 eV off, and 0.11 eV too low on average. Works between other compounds, and the distance, are unchecked. About a fifth of the library was added after this comparison: most of its magnets, ordered alloys and semimetals, every crystal of over 24 atoms, and those with Pr, Nd or a noble gas.", "properties": {"work of separation": {"bar": "missed, with an error in a change of 1.18 J/m², against a bar of 0.45 and 1.44 for predicting no change", "least_change_taken_as_resolved": "1.45 J/m²"}, "contact potential": {"bar": "missed, with an error in a change of 0.41 eV, against a bar of 0.30 and 0.82 for predicting no change", "least_change_taken_as_resolved": "0.45 eV"}}}, "warnings": ["Nothing tests how far the two crystals would react in time, or whether this interface could be grown. Other faces, endings or oxygen contents can give very different values."], "caution": "Some of these results are doubtful; see the notes after them.", "substrate": {"formula": "Rh", "space_group": "Fm-3m", "lattice_lengths_A": [3.795, 3.795, 3.795], "face": "(111)", "cells_in_the_ending": 1, "outer_planes_before_relaxing": "Rh, Rh at 2.2 Å", "bare_work_function_eV": 5.23}, "film": {"formula": "LaSb", "space_group": "Fm-3m", "lattice_lengths_A": [6.539, 6.539, 6.539], "face": "(100)", "cells_in_the_ending": 1, "outer_planes_before_relaxing": "LaSb, LaSb at 3.3 Å", "on_the_relaxed_bare_face": "each element's outermost atom lies at a depth of 0.0 Å for Sb and 0.1 Å for La", "note": "The lattice lengths are the unstrained crystal's, and the bare levels the strained film's.", "bare_work_function_eV": 3.8}, "fit": "3 cells of LaSb(100) on 10 of Rh(111), with [011] along [1-21], in 62.3 Å² and 84 atoms; the film is strained by +0.5% and −3.3% in the plane and +0.5% along its normal", "values": {"work_of_separation_J_per_m2": 2.74, "shortest_distance_across_A": 2.62, "contact_potential_eV": -1.42}, "standard_errors": {"contact_potential_eV": 0.06}, "definitions": {"work_of_separation_J_per_m2": "The energy to part the interface into two relaxed slabs, with the film still strained.", "shortest_distance_across_A": "The shortest distance between an atom of the substrate and one of the film.", "contact_potential_eV": "The film's work function less the substrate's, on the bare faces that join.", "standard_errors": "Rough allowances for tied endings, a field in a slab, charge in r²SCAN's bands or a semimetal's gap on the k-mesh. They aren't statistical, and leave out the method's own error."}, "search": ["the learned potential PET-MAD, with D3's dispersion, relaxed 32 placings, and has a work of separation of 2.81 J/m² for this one", "LaSb ends, before relaxing and in one cell of its face, in LaSb, LaSb at 3.3 Å"], "other_endings": [], "bonding": "shortest distance across 2.62 Å (Sb–Rh, the film's atom first); contacts within 1.17 times their covalent radii and 0.7 Å of both atoms' shortest: Sb–Rh 14.4 per nm² at 2.62–3.21 Å, La–Rh 14.4 per nm² at 2.79–3.28 Å", "structure": {"cell_A": [[0.0, 4.647, 0.0], [-13.416, 0.0, 0.0], [0.0, 0.0, 38.4]], "symbols": "Rh Rh Rh Rh Rh Rh Rh Rh Rh Rh Rh Rh Rh Rh Rh Rh Rh Rh Rh Rh Rh Rh Rh Rh Rh Rh Rh Rh Rh Rh Rh Rh Rh Rh Rh Rh Rh Rh Rh Rh Rh Rh Rh Rh Rh Rh Rh Rh Rh Rh Rh Rh Rh Rh Rh Rh Rh Rh Rh Rh La Sb La Sb La Sb La Sb La Sb La Sb La Sb La Sb La Sb La Sb La Sb La Sb", "substrate_atoms": 60, "positions_from_the_learned_potential_A": [[-9.39, 0.77, 7.65], [-10.73, 1.55, 9.79], [-10.73, 0.0, 11.95], [-9.38, 0.78, 14.17], [-10.73, 1.55, 16.35], [-10.73, 4.61, 18.52], [-10.73, 3.1, 7.65], [-12.07, 3.87, 9.79], [-12.07, 2.33, 11.95], [-10.73, 3.1, 14.15], [-12.07, 3.9, 16.31], [-12.08, 2.33, 18.45], [-6.71, 0.77, 7.65], [-8.05, 1.55, 9.79], [-8.04, 0.0, 11.95], [-6.7, 0.78, 14.15], [-8.04, 1.55, 16.35], [-8.04, 4.61, 18.51], [-8.05, 3.1, 7.65], [-9.39, 3.87, 9.79], [-9.38, 2.33, 11.95], [-8.04, 3.1, 14.16], [-9.38, 3.85, 16.3], [-9.38, 2.27, 18.52], [-4.02, 0.77, 7.65], [-5.37, 1.55, 9.79], [-5.36, 0.0, 11.95], [-4.02, 0.78, 14.15], [-5.35, 1.55, 16.32], [-5.36, 0.04, 18.51], [-5.36, 3.1, 7.65], [-6.71, 3.87, 9.79], [-6.7, 2.33, 11.95], [-5.36, 3.11, 14.14], [-6.7, 3.9, 16.31], [-6.68, 2.34, 18.46], [-1.34, 0.77, 7.65], [-2.68, 1.55, 9.79], [-2.68, 0.0, 11.95], [-1.33, 0.78, 14.15], [-2.68, 1.57, 16.35], [-2.67, 4.64, 18.43], [-2.68, 3.1, 7.65], [-4.02, 3.87, 9.79], [-4.02, 2.33, 11.95], [-2.68, 3.1, 14.15], [-4.02, 3.88, 16.29], [-4.01, 2.34, 18.53], [-12.07, 0.77, 7.65], [-13.41, 1.55, 9.79], [-13.41, 0.0, 11.95], [-12.07, 0.78, 14.15], [-0.0, 1.55, 16.32], [-13.4, 0.03, 18.51], [-13.41, 3.1, 7.65], [-1.34, 3.87, 9.79], [-1.34, 2.33, 11.95], [-13.41, 3.11, 14.14], [-1.33, 3.88, 16.29], [-1.34, 2.34, 18.53], [-9.4, 3.54, 30.58], [-11.64, 1.22, 30.75], [-11.63, 1.21, 27.44], [-9.4, 3.53, 27.41], [-9.41, 3.55, 24.17], [-11.64, 1.22, 24.21], [-11.64, 1.25, 20.96], [-9.42, 3.63, 20.77], [-4.93, 3.54, 30.58], [-7.17, 1.22, 30.75], [-7.16, 1.21, 27.44], [-4.93, 3.53, 27.41], [-4.93, 3.54, 24.17], [-7.18, 1.22, 24.21], [-7.19, 1.24, 20.96], [-4.95, 3.49, 20.84], [-0.45, 3.54, 30.58], [-2.69, 1.22, 30.75], [-2.69, 1.21, 27.44], [-0.46, 3.53, 27.41], [-0.46, 3.54, 24.17], [-2.7, 1.22, 24.21], [-2.71, 1.18, 20.96], [-0.48, 3.5, 20.84]], "relaxed_positions_A": [[-9.39, 0.77, 7.65], [-10.73, 1.55, 9.79], [-10.73, 0.0, 11.95], [-9.39, 0.78, 14.16], [-10.73, 1.55, 16.34], [-10.72, 4.61, 18.52], [-10.73, 3.1, 7.65], [-12.07, 3.87, 9.79], [-12.07, 2.33, 11.95], [-10.73, 3.1, 14.14], [-12.07, 3.9, 16.3], [-12.09, 2.33, 18.47], [-6.71, 0.77, 7.65], [-8.05, 1.55, 9.79], [-8.04, 0.0, 11.95], [-6.7, 0.78, 14.15], [-8.04, 1.55, 16.35], [-8.05, 4.61, 18.52], [-8.05, 3.1, 7.65], [-9.39, 3.87, 9.79], [-9.38, 2.33, 11.95], [-8.04, 3.1, 14.14], [-9.39, 3.86, 16.29], [-9.39, 2.28, 18.51], [-4.02, 0.77, 7.65], [-5.37, 1.55, 9.79], [-5.36, 0.0, 11.95], [-4.02, 0.78, 14.15], [-5.35, 1.54, 16.33], [-5.37, 0.03, 18.52], [-5.36, 3.1, 7.65], [-6.71, 3.87, 9.79], [-6.7, 2.33, 11.95], [-5.36, 3.1, 14.13], [-6.7, 3.9, 16.3], [-6.68, 2.34, 18.48], [-1.34, 0.77, 7.65], [-2.68, 1.55, 9.79], [-2.68, 0.0, 11.95], [-1.33, 0.78, 14.15], [-2.68, 1.57, 16.35], [-2.68, 4.63, 18.46], [-2.68, 3.1, 7.65], [-4.02, 3.87, 9.79], [-4.02, 2.33, 11.95], [-2.68, 3.1, 14.15], [-4.02, 3.88, 16.29], [-4.03, 2.35, 18.53], [-12.07, 0.77, 7.65], [-13.41, 1.55, 9.79], [-13.41, 0.0, 11.95], [-12.07, 0.78, 14.15], [-0.0, 1.54, 16.33], [-13.4, 0.02, 18.52], [-13.41, 3.1, 7.65], [-1.34, 3.87, 9.79], [-1.34, 2.33, 11.95], [-13.41, 3.1, 14.13], [-1.33, 3.88, 16.29], [-1.33, 2.35, 18.53], [-9.41, 3.55, 30.64], [-11.65, 1.22, 30.81], [-11.64, 1.22, 27.5], [-9.41, 3.54, 27.47], [-9.41, 3.54, 24.21], [-11.64, 1.22, 24.25], [-11.67, 1.22, 21.0], [-9.41, 3.61, 20.77], [-4.94, 3.55, 30.64], [-7.18, 1.22, 30.81], [-7.17, 1.22, 27.5], [-4.94, 3.54, 27.47], [-4.94, 3.54, 24.21], [-7.18, 1.22, 24.25], [-7.16, 1.22, 21.0], [-4.94, 3.49, 20.85], [-0.46, 3.55, 30.64], [-2.7, 1.22, 30.81], [-2.7, 1.22, 27.5], [-0.47, 3.54, 27.47], [-0.47, 3.54, 24.21], [-2.7, 1.21, 24.26], [-2.71, 1.18, 20.99], [-0.48, 3.5, 20.86]], "largest_force_eV_per_A": 0.009}, "notes_on_the_results": {"warnings": ["LaSb has few states at its Fermi level, which its faces, strain or doping can therefore move, and it's calculated without spin–orbit coupling. On this k-mesh its slab shows a gap of 0.12 eV, within which that level is unsure, and the standard errors allow half of it."]}, "run_times": ["structure search with the learned potential PET-MAD and D3 (84 atoms): 147 s on 16 vCPUs (Intel Xeon).", "r²SCAN+rVV10 relaxation of a slab in our DFT code, 3 runs (24 to 84 atoms): 37 to 278 s each on 16 vCPUs (AMD EPYC).", "r²SCAN+rVV10 single point of a slab in our DFT code (84 atoms): 183 s on 60 vCPUs (AMD EPYC).", "r²SCAN+rVV10 single point of a slab in our DFT code, 2 runs (24 to 60 atoms): 48 to 193 s each on 16 vCPUs (AMD EPYC)."]}